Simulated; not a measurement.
{"formula": "AuSn4", "space_group": "Ccce", "property": "orbital make-up of the electronic states", "method": {"name": "r²SCAN, with Löwdin's projections of the states", "program": "our DFT code", "known_error": "In our tests on 61 crystals, our DFT code and VASP agreed within 0.05 eV on a centre and 1 point on a share nine times in ten, but another choice of orbitals often changes a share by 10 to 60% of itself, and typically moves a centre by 0.1 eV, or by 0.3 for an early metal's d and 0.7 for a metal's p."}, "notes": ["Our DFT code projects the states on free atoms' orbitals, made orthogonal by Löwdin's method, and our own script averages over energy, so counts and shares are approximate.", "A shell's centre is the mean energy of the middle 80% of its filled states, over all its element's atoms, and its marks are the means around their 10% and 90% points. Its count includes its share of the bonds, so a formally empty shell has one too.", "Energies are from the Fermi level, and states are counted down to −12 eV, or −17 for Sn 5s and Sn 5p. A shell may have gaps between its marks, so its centre is a mean and needn't be a level. Weight in a distant band can pull a mark far out, and the centre too.", "Densities of states are of both spins, and are converged to about 5%, except beside narrow peaks and in dips. Those at the Fermi level are averaged over about 0.1 eV, so beside a steep edge they take in its tail.", "The rest of the states lies in shells that aren't named, such as most elements' outer s, or in no orbital, as between the atoms. Most metals' empty p shells aren't projected on, so their neighbours' counts and shares take in part of that weight.", "These states are calculated without spin–orbit coupling, which would split Au 5d and Sn 5p.", "The remaining notes are on the crystal's structure and ground state.", "r²SCAN puts grey tin, the reference for Sn, about 0.1 eV per atom too far below white tin, the metal (against the real difference in Mehl et al., arXiv:2010.07168). So a metal's formation energy can be about 0.1 eV too high for each Sn atom, as our fit to measured intermetallics also finds, with a wide scatter. That changes its energy above the hull only where elemental Sn is a competing phase."], "values": {"filled_shells": {"Au 5d": {"electrons_per_atom": 9.5, "centre_eV": -5.47, "lower_mark_eV": -6.8, "upper_mark_eV": -4.1}, "Sn 5s": {"electrons_per_atom": 1.6, "centre_eV": -6.91, "lower_mark_eV": -10.0, "upper_mark_eV": -2.0}, "Sn 5p": {"electrons_per_atom": 2.4, "centre_eV": -3.42, "lower_mark_eV": -8.3, "upper_mark_eV": -0.7}}, "states_at_the_fermi_level_per_eV_per_atom": 0.43, "mean_states_per_eV_per_atom_in_ranges_from_the_fermi_level": {"−1.5 to 0 eV": 0.44, "−0.3 to 0 eV": 0.39, "0 to 0.3 eV": 0.4, "0 to 1.5 eV": 0.45}, "shares_at_the_fermi_level_percent": {"Sn 5p": 70, "Sn 5s": 18, "Au 5d": 5, "the rest": 6}, "states_at_the_fermi_level_per_eV_per_atom_of_its_element": {"Au 5d": 0.1, "Sn 5s": 0.099, "Sn 5p": 0.38}}, "structure": {"origin_choice": 2, "cell": {"a": 6.574, "b": 11.859, "c": 6.538}, "sites": [["Au", "4a", 0, 0.25, 0.25], ["Sn", "16i", 0.1649, 0.1194, 0.5851]], "relaxed_in": "r²SCAN", "starting_structure": "a measured one from the Crystallography Open Database"}, "ground_state": {"method": "r²SCAN", "program": "our DFT code", "energy_above_hull_meV_per_atom": 80, "magnetic_order": "none"}, "notes_on_the_results": {"notes": ["Within 1.5 eV of the Fermi level the density of states, per eV and atom and averaged over about 0.1 eV, is highest (0.57) at +1.20 eV. Within 1.5 eV of the Fermi level it is lowest (0.32) at +0.35 eV.", "The remaining notes are on the crystal's structure and ground state.", "The crystal's relaxation began in space group Aea2 with 10 atoms in the primitive cell, and ended within 0.03 Å of the higher symmetry of space group Ccce."]}, "run_times": {"this_property": ["Our DFT code, r²SCAN single point with density of states (10 atoms, 6×6×6 k-mesh, 1,440-point k-mesh for the density of states): 35 s on 16 vCPUs (AMD EPYC)."]}}